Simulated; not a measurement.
{"formula": "MgTi2O2(PO4)2", "space_group": "P2_1/c", "property": "band gap", "method": {"name": "HSE06, without phonons or spin–orbit coupling, but for the values that name the coupling", "program": "dft"}, "notes": ["HSE06's band edges were sought on its k-mesh, at points where the ground state's bands lie at or near their edges, and where its own levels pointed to a narrower gap. So a place that symmetry doesn't fix is usually taken from those bands, and is only rough.", "Coordinates of k are in the reciprocal axes of the conventional cell."], "structure": {"cell": {"a": 7.36, "b": 7.404, "c": 7.323, "beta": 119.47}, "sites": [["Mg", "2a", 0, 0, 0], ["Ti", "4e", 0.2665, 0.2225, 0.793], ["P", "4e", 0.2444, 0.6216, 0.9947], ["O", "4e", 0.0593, 0.7481, 0.4134], ["O", "4e", 0.2139, 0.0034, 0.3136], ["O", "4e", 0.2313, 0.1607, 1.0015], ["O", "4e", 0.2592, 0.5083, 0.1768], ["O", "4e", 0.443, 0.7336, 0.0716]], "relaxed_in": "r²SCAN", "starting_structure": "a calculated one from the Materials Project"}, "values": {"band_gap_eV": 5.07, "gap_type": "indirect", "valence_top_at": "near k = (0.5, 0.43, 0)", "conduction_bottom_at": "Γ", "least_direct_gap_eV": 5.18, "least_direct_gap_at": "near k = (0.5, 0.4, 0)", "band_gap_with_spin_orbit_eV": 5.07}, "measured": ["Measured: band gap 3.37 eV (powder, diffuse reflectance)."], "ground_state": {"method": "r²SCAN", "program": "dft", "energy_above_hull_meV_per_atom": 0, "band_gap_eV": 3.69, "magnetic_order": "none"}, "notes_on_the_results": {"notes": ["Spin–orbit coupling doesn't change the gap in r²SCAN on this structure, and so is taken not to change HSE06's."], "on_the_method": {"known_error": "In our tests on 35 oxides of early transition metals to which it gave over 4 eV, HSE06's gap was always wider than the measured one, mostly an edge of absorption, by 1.0 eV on average."}}, "run_times": {"this_property": ["HSE06 single point with band energies (30 atoms, 20 k-points, bands at 3 k-points): 28 s on 16 vCPUs (AMD EPYC).", "r²SCAN+SOC single point with band energies (30 atoms, 36 k-points, with a search for the band edges over many further k-points): 25 s on 16 vCPUs (AMD EPYC).", "Together these used 14 vCPU-minutes.", "Of these, the runs added for a study of the band edges with spin–orbit coupling (methods run: r²SCAN+SOC) used 6.7 vCPU-minutes.", "A calculation may also rest on runs that weren't added for it."]}}